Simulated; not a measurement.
{"property": "segregation of a dopant, solute or vacancy to a planar fault", "host": "Hf", "host_structure": "hcp", "fault": "I2 stacking fault on (0 0 0 1)", "guest": "Au on a site of Hf", "series": ["Guests on sites of Hf at the I2 stacking fault on (0 0 0 1) in hcp Hf"], "definition": "A segregation energy is that of the cell with the guest at a site, less that with it at the reference, 11.4 Å from the fault's middle. A negative one means that the fault binds the guest.", "method": "r²SCAN, with plane waves and PAW, in a fixed periodic cell of 120 sites, in which the faults lie 25 Å apart and the guest 11.1 Å from its images. The learned potential PET-MAD, which knows no charge, relaxed 12 starts, with the guest or its neighbours pushed off each site. r²SCAN relaxed every atom, from each ideal site, keeping each start's symmetry. The plane waves faded out smoothly about a cutoff of 420 eV, with Gaussian smearing of 0.2 eV, and energies are taken to zero width. It was relaxed on 3×3×1 k-points, and its energy is on 6×6×2. The DFT code's search for lower electronic states ran on each final structure, on the coarser mesh, and included magnetic ones. PBEsol and RPBE repeated the main sites as single points on r²SCAN's structures, at 330 and 330 eV. The structures were scaled by 0.989 for PBEsol and 1.012 for RPBE, which brings the pure host to that functional's own volume. There is no spin–orbit coupling, and no vibration or temperature. Neighbours are listed out to 3.81 Å, or to 1.22 times the nearest one's distance if that is more.", "known_errors": "No segregation energy has been checked directly. The changes that they imply in an intrinsic fault's energy missed their check against four measured alloys of Cu and Ag, with 5 to 10% of solute: all fell, as measured, but the median error was 75% (8 mJ/m²), and the three of Cu fell too far. Wider or longer cells, or denser k-meshes, moved the energies of ten substitutional solutes in nonmagnetic elemental metals by 0.005 eV (5%) on average, and at most by 0.02. Larger cells weren't tried in compounds. A search with three times the starts and no symmetry changed one of 13 cases drawn at random, none of them an interstitial, by over 0.01 eV. That was Ni in TiN, by 0.06, which can leave its site in several directions. A metal's expansion is an estimate, corrected by the finer mesh's stress and a guessed stiffness, and can differ by 0.05 Å from its relaxed structure's.", "segregation_energy_on_the_site_nearest_the_fault's_middle_eV": {"r2SCAN": -0.322, "PBEsol": -0.269, "RPBE": -0.289}, "agreement": "The methods agree on the sign. They span 0.053, or 18% of their mean size.", "sites": [{"height_ang": -1.28, "segregation_energy_eV": {"r2SCAN": -0.322, "PBEsol": -0.269, "RPBE": -0.289}, "r2SCAN": {"without_the_guest": {"stacking": "cubic", "neighbours_ang": "3 Hf at 3.144, 3 Hf at 3.160, 6 Hf at 3.199"}, "neighbours_ang": "3 Hf at 3.109, 3 Hf at 3.167, 6 Hf at 3.199", "move_off_the_site_ang": 0.06, "segregation_on_the_coarser_mesh_eV": -0.275}}, {"height_ang": -3.83, "segregation_energy_eV": {"r2SCAN": -0.278, "PBEsol": -0.24, "RPBE": -0.223}, "r2SCAN": {"without_the_guest": {"stacking": "hexagonal", "neighbours_ang": "3 Hf at 3.137, 3 Hf at 3.144, 6 Hf at 3.199"}, "neighbours_ang": "3 Hf at 3.063, 3 Hf at 3.141, 6 Hf at 3.192", "move_off_the_site_ang": 0.06, "segregation_on_the_coarser_mesh_eV": -0.251}}, {"height_ang": -8.88, "segregation_energy_eV": {"r2SCAN": 0.0}, "r2SCAN": {"without_the_guest": {"stacking": "hexagonal", "neighbours_ang": "3 Hf at 3.123, 3 Hf at 3.130, 6 Hf at 3.199"}, "neighbours_ang": "3 Hf at 3.090, 3 Hf at 3.099, 6 Hf at 3.178", "move_off_the_site_ang": 0.0, "segregation_on_the_coarser_mesh_eV": -0.003}}, {"height_ang": -11.41, "role": "the reference", "stands_at_eV": 0.0, "r2SCAN": {"without_the_guest": {"stacking": "hexagonal", "neighbours_ang": "3 Hf at 3.125, 3 Hf at 3.130, 6 Hf at 3.199"}, "neighbours_ang": "6 Hf at 3.095, 6 Hf at 3.176", "move_off_the_site_ang": 0.01}}], "change_in_the_fault's_energy_for_each_percent_of_those_sites_mJ_per_m2": {"about": "It's an estimate for dilute guests spread at random, with no segregation. One part sums the energies on the 4 atomic planes of Hf nearest the fault, and is uncertain by about 0.4, from the reference alone. The other is from the fault's own stress, as each per cent changes the lattice by −0.108%, taken as alike along all axes.", "r2SCAN": -22.8, "its_parts": {"from_the_sites": -21.7, "from_the_lattice": -1.1}}, "relaxation_volume_at_the_reference_from_the_cell's_pressure_r2SCAN_ang3": -7.3, "clean_fault_r2SCAN": {"energy_mJ_per_m2": 346, "expansion_along_the_normal_ang": 0.1, "volume_for_each_site_ang3": 22.45}, "perfect_crystal_r2SCAN": {"space_group": "P6_3/mmc (194)", "unstrained_cell_to_which_the_indices_refer": {"a_ang": 3.198, "b_ang": 3.198, "c_ang": 5.047, "alpha": 90.0, "beta": 90.0, "gamma": 120.0}, "bulk_modulus_at_fixed_shape_and_sites_GPa": 110}, "structures_r2SCAN": {"about": "The atoms are those nearest the guest, in Å from it, with z along the fault's normal.", "cell_ang": [[9.596, -5.54, 0.0], [0.0, 11.08, 0.0], [-1.599, -0.923, 25.337]], "at_a_height_of_-1.28_ang": ["Au 0.000 0.000 0.000", "Hf 0.001 -1.849 2.498", "Hf -1.600 0.926 2.498", "Hf 1.605 0.926 2.498", "Hf -1.566 -0.904 -2.600", "Hf 1.567 -0.904 -2.600", "Hf 0.000 1.809 -2.600", "Hf 1.601 2.767 -0.074", "Hf 3.196 0.003 -0.074", "Hf -1.595 -2.771 -0.076", "Hf -3.197 0.004 -0.076", "Hf 1.596 -2.774 -0.075", "Hf -1.604 2.769 -0.075", "Hf -3.239 -1.870 2.524", "Hf 3.242 -1.869 2.524", "Hf 0.002 3.742 2.524", "Hf 0.001 -3.726 -2.631", "Hf -3.226 1.863 -2.631", "Hf 3.228 1.864 -2.631", "Hf -0.001 -0.001 -5.083", "Hf -1.596 -0.921 5.004", "Hf 1.595 -0.920 5.005", "Hf 0.001 1.842 5.005", "Hf -1.600 -4.580 2.486", "Hf -4.766 0.904 2.486", "Hf 1.604 -4.581 2.486", "Hf -3.166 3.679 2.486", "Hf 3.189 -3.681 -2.592", "Hf 4.784 -0.921 -2.592", "Hf -1.593 4.603 -2.592"], "at_the_reference": ["Au 0.000 0.000 0.000", "Hf -1.580 -0.912 2.498", "Hf 1.581 -0.912 2.497", "Hf 0.001 1.826 2.497", "Hf -1.579 -0.912 -2.502", "Hf 1.579 -0.912 -2.503", "Hf -0.001 1.824 -2.503", "Hf 1.631 2.724 -0.007", "Hf 3.174 0.050 -0.007", "Hf -1.544 -2.776 -0.008", "Hf 1.542 -2.777 -0.008", "Hf -3.176 0.051 -0.008", "Hf -1.634 2.724 -0.008", "Hf 0.001 -3.722 2.538", "Hf -3.223 1.862 2.538", "Hf 3.225 1.862 2.537", "Hf 3.224 1.861 -2.545", "Hf 0.001 -3.723 -2.545", "Hf -3.224 1.862 -2.545", "Hf -0.001 -0.001 4.963", "Hf -0.001 0.000 -4.978", "Hf -4.778 -0.905 2.514", "Hf -3.173 -3.686 2.514", "Hf 3.174 -3.686 2.514", "Hf -1.605 4.592 2.514", "Hf 3.173 -3.686 -2.520", "Hf 4.779 -0.905 -2.520", "Hf -1.606 4.591 -2.520", "Hf 1.606 4.591 -2.520", "Hf -0.001 5.504 -0.008"]}, "run_times": ["r²SCAN relaxation of the perfect crystal, in the DFT code (2 atoms): 20 s on 8 vCPUs (AMD EPYC).", "r²SCAN relaxation of a fault, with single points of it and of the perfect crystal, in the DFT code (10 atoms): 717 s on 16 vCPUs (Intel Xeon).", "a search of a guest's sites and forms on the learned potential PET-MAD (120 atoms): 30 s on 16 vCPUs (AMD EPYC).", "r²SCAN runs of the wide cell without a guest, in the DFT code, 2 runs (120 atoms): 525 to 1,050 s each on 16 vCPUs (AMD EPYC 9755, Intel Xeon).", "r²SCAN relaxation and single point of a guest at one site, in the DFT code, 4 runs (120 atoms): 69 to 70 s each on one H100.", "PBEsol search for the perfect crystal's volume, in the DFT code (2 atoms): 12 s on 8 vCPUs (Intel Xeon).", "PBEsol single points on r²SCAN's structures, in the DFT code, 3 runs (120 atoms): 1,077 to 1,837 s each on 16 vCPUs (AMD EPYC 9755, Intel Xeon 6975P-C).", "RPBE search for the perfect crystal's volume, in the DFT code (2 atoms): 15 s on 8 vCPUs (Intel Xeon).", "RPBE single points on r²SCAN's structures, in the DFT code, 3 runs (120 atoms): 36 to 37 s each on one H100."]}